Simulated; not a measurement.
{"formula": "Mo2Ir3Zn", "space_group": "P4/mmm", "property": "relaxed structure and formation energy", "method": {"name": "r²SCAN", "program": "dft", "known_error": "On alloys and other crystals with few anions or none in our tests, it missed measured formation enthalpies by 0.05 eV per atom and volumes by 1.5% on average. Its competing phases and elements may have used any of our builds. Put on one zero, their energies agreed within 0.13 meV per atom in nine of ten, but about one magnetic run in fifty ended in another state."}, "notes": ["A learned potential took the relaxation's first steps, and DFT finished it. No distortion of lower symmetry was looked for, except any that an order of spins or orbitals brings, so the crystal may be unstable against one.", "The values with spin–orbit coupling rest on a further run, with no atom moved. All the others leave it out.", "The hull is built from a list of measured and predicted phases of these elements, in the same method. Most of those were relaxed by a learned potential and then loosely by DFT, which in a few left the potential's cell as it was.", "In our tests the cohesive energies of 22 transition metals missed by 0.4 eV per atom on average, and a compound carries its elements' errors in proportion.", "The states at the Fermi level are averaged over about 0.1 eV.", "A label such as Ir1 counts that element's sites, in the structure's order.", "The formation energy is relative to bcc Mo, fcc Ir and hcp Zn.", "Our list of phases has no other structure of this formula, so none was compared."], "structure": {"cell": {"a": 2.795, "c": 11.06}, "sites": [["Mo", "2g", 0, 0, 0.175], ["Ir", "1c", 0.5, 0.5, 0], ["Ir", "2h", 0.5, 0.5, 0.3387], ["Zn", "1b", 0, 0, 0.5]], "relaxed_in": "r²SCAN", "before_relaxation": {"source": "a calculated one from the Alexandria database", "space_group": "P4/mmm", "cell": {"a": 2.814, "c": 11.195}, "sites": [["Mo", "2g", 0, 0, 0.1743], ["Ir", "1c", 0.5, 0.5, 0], ["Ir", "2h", 0.5, 0.5, 0.3368], ["Zn", "1b", 0, 0, 0.5]]}}, "values": {"formation_energy_eV_per_atom": -0.324, "energy_above_hull_meV_per_atom": 13, "cohesive_energy_eV_per_atom": 6.01, "band_gap_eV": 0.0, "states_at_fermi_level_per_eV_per_atom": 0.49, "unenhanced_sommerfeld_coefficient_mJ_per_K2_per_mol_of_atoms": 1.15, "density_g_per_cm3": 16.03, "volume_Å3_per_atom": 14.4, "magnetic_order": "none", "formation_energy_with_spin_orbit_eV_per_atom": -0.315, "band_gap_with_spin_orbit_eV": 0.0, "states_at_fermi_level_with_spin_orbit_per_eV_per_atom": 0.53, "dimensions_of_bonding": 3, "is_polar": false, "nearest_neighbours_Å": {"Ir–Zn": 2.66, "Mo–Ir": 2.68}, "neighbours": {"Mo": "8 Ir (4 at 2.68 and 4 at 2.77 Å) and 4 Mo at 2.79 Å [cuboctahedron]", "Ir1": "8 Mo at 2.77 Å and 4 Ir at 2.79 Å [cuboctahedron]", "Ir2": "4 Zn at 2.66 Å, 4 Mo at 2.68 Å and 4 Ir at 2.79 Å [cuboctahedron]", "Zn": "8 Ir at 2.66 Å and 4 Zn at 2.79 Å [cuboctahedron]"}, "shortest_distances_of_other_pairs_Å": {"Mo–Zn": 3.6}, "lowest_mixture_of_other_formulas": [{"formula": "MoIr", "space_group": "Pmma", "share_of_atoms": 0.481, "formation_energy_eV_per_atom": -0.34, "structure_is_from": "the Materials Project"}, {"formula": "MoIr2", "space_group": "Pnma", "share_of_atoms": 0.278, "formation_energy_eV_per_atom": -0.361, "structure_is_from": "Alexandria"}, {"formula": "Ir4Zn9", "space_group": "I4/mmm", "share_of_atoms": 0.241, "formation_energy_eV_per_atom": -0.305, "structure_is_from": "our own calculations"}], "energy_above_that_mixture_meV_per_atom": 13}, "notes_on_the_results": {"notes": ["No lower state came from starting with parallel or opposed spins."]}, "run_times": {"relaxation_and_ground_state": ["The learned potential PET-MAD, first guess at the structure, which DFT may not use (6 atoms): 16 s on 4 vCPUs (AMD EPYC).", "r²SCAN single point, 12 runs: from 6 s (6 atoms, 400 k-points, light settings) to 22 s (12 atoms, 196 k-points, spin-polarised, light settings) on 4 vCPUs (AMD EPYC), summing to 2.5 min.", "r²SCAN relaxation (6 atoms, 484 k-points, 5 steps): 15 s on 4 vCPUs (AMD EPYC).", "r²SCAN relaxation (6 atoms, 972 k-points, 4 steps): 7 s on 16 vCPUs (AMD EPYC).", "r²SCAN single point with band energies (6 atoms, 512 k-points, bands at 241 k-points): 14 s on 4 vCPUs (AMD EPYC).", "r²SCAN single point with density of states (6 atoms, 363 k-points, 2,904-point k-mesh for the density of states): 13 s on 4 vCPUs (AMD EPYC).", "r²SCAN+SOC single point with density of states (6 atoms, 363 k-points, 2,904-point k-mesh for the density of states): 18 s on 16 vCPUs (AMD EPYC).", "Together these used 21 vCPU-minutes."]}}